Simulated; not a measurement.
{"formula": "MgMnHfS4", "space_group": "Imma", "property": "dielectric response", "method": {"name": "r²SCAN finite displacements for the vibrations and the Born charges, by forces and Berry phases, and PBEsol+U (U = 3.9 eV on Mn) perturbation theory for the electronic permittivity, at 0 K, in its magnetic order", "program": "dft", "known_error": "In our tests on magnetic insulators, nearly all with a U, PBEsol's electronic permittivity on its own structures was typically 17% above the measured one (17 crystals, whose mean errors ran from 5 to 40%), and in CrN, where it stood in as it does here, both permittivities were about 35% above those of one measured film."}, "notes": ["The indices and the reflectance, at normal incidence, hold well below the gap and above the vibrations, and the polarisability is by Clausius and Mossotti's relation. A single permittivity is a mean over directions, and the single index and the reflectance follow from the mean electronic permittivity. The principal indices are listed lowest first, and the birefringence is their spread.", "Tensors have x along a and y in the plane of a and b, and a Born tensor is that of the atom at its site's listed position, with a row for each direction of the field. An element's sites are numbered in the structure's order.", "The listed frequencies are harmonic, at Γ and transverse, with each degenerate set given once. Stability away from Γ wasn't calculated.", "The values leave out spin–orbit coupling.", "The remaining notes are on the crystal's structure and ground state.", "r²SCAN can choose the wrong magnetic order, or give one to a crystal that really has none."], "caution": "Some of these results are doubtful; see the notes after them.", "values": {"static_permittivity": 19.4, "electronic_permittivity": 7.0, "ionic_permittivity": 12.4, "refractive_index": 2.65, "principal_refractive_indices": [2.487, 2.643, 2.796], "birefringence": 0.309, "reflectance_below_the_gap": 0.204, "electronic_polarisability_Å3_per_formula_unit": 23.8, "static_permittivity_tensor": [[13.5, 0, 0], [0, 27.3, 0], [0, 0, 17.4]], "electronic_permittivity_tensor": [[6.18, 0, 0], [0, 7.82, 0], [0, 0, 6.99]], "born_charges_e": [{"site": "Mg", "mean": 2.45, "tensor": [[2.62, 0, 0], [0, 2.21, 0], [0, 0, 2.5]]}, {"site": "Mn", "mean": 2.33, "tensor": [[2.59, 0, 0.97], [0, 2.11, 0], [1.16, 0, 2.29]]}, {"site": "Hf", "mean": 4.99, "tensor": [[3.1, 0, 0], [0, 6.64, 1.15], [0, 0.78, 5.22]]}, {"site": "S1", "mean": -2.35, "tensor": [[-1.67, 0, 0], [0, -2.21, -0.07], [0, 0.06, -3.18]]}, {"site": "S2", "mean": -2.53, "tensor": [[-2.48, 0, 0.17], [0, -3.28, 0], [0.18, 0, -1.82]]}], "infrared_active_frequencies_cm-1": [57, 65, 73, 78, 87, 98, 160, 165, 175, 186, 203, 213, 234, 241, 265, 270, 302, 329, 346, 356], "permittivity_that_each_adds": [0.72, 0.15, 1.66, 0.01, 0.17, 0.16, 0.58, 1.75, 3.74, 0.57, 0.0, 0.92, 0.36, 0.01, 0.1, 0.14, 0.6, 0.3, 0.16, 0.26], "other_optical_frequencies_cm-1": [53, 93, 139, 147, 157, 169, 209, 210, 230, 232, 237, 246, 262, 274, 307, 320, 347, 371, 377], "highest_polar_longitudinal_frequency_cm-1": 387}, "structure": {"cell": {"a": 7.431, "b": 7.496, "c": 10.738}, "sites": [["Mg", "4e", 0, 0.25, 0.6403], ["Mn", "4c", 0.25, 0.25, 0.25], ["Hf", "4a", 0, 0, 0], ["S", "8h", 0, 0.0189, 0.2354], ["S", "8i", 0.2361, 0.25, 0.0016]], "relaxed_in": "r²SCAN", "starting_structure": "a calculated one from the Alexandria database"}, "ground_state": {"method": "r²SCAN", "program": "dft", "energy_above_hull_meV_per_atom": 44, "magnetic_order": "antiferromagnetic"}, "notes_on_the_results": {"notes": ["Perturbation theory here doesn't take r²SCAN with spin, so the electronic permittivity is PBEsol+U's, on the same structure. HSE06 gave no electronic permittivity. The response to a field didn't converge with the k-points of our usual mesh, and no finer one was run. So PBEsol stood in for HSE06, with a U of 3.9 eV on Mn. In our tests PBEsol+U's value was 8 to 34% above HSE06's in seven magnets, and 81% in one with a narrow gap, so it doesn't compare well with another crystal's in HSE06.", "Of the 12.4 that the ions add to the mean permittivity, 3.74 comes from the vibration at 175 cm⁻¹ (kinetic energy 70% S and 21% Mn), 1.75 from that at 165 cm⁻¹ (42% S, 39% Mn and 20% Hf) and 1.66 from that at 73 cm⁻¹ (65% Hf, 18% S and 13% Mg). The lowest vibration that adds 0.1 or more is at 57 cm⁻¹ (62% Hf, 24% Mn and 13% S), and adds 0.72. The polar vibrations' mean frequency, weighted by what each adds and taken over inverse squares, is 119 cm⁻¹.", "The lowest optical vibration's kinetic energy is 93% Hf, and the highest one's 63% S and 37% Mg.", "With so narrow a gap the electronic permittivity can be far off.", "The structure's symmetry forbids piezoelectricity.", "For comparison, the crystal was relaxed again and calculated wholly in PBEsol, with a U of 3.9 eV on Mn. Its volume there is 1.0% smaller. Its gap on the k-mesh is then 0.51 eV. That gives a mean electronic permittivity of 7.04 and a static one of 21.9, with the lowest vibration at 46 cm⁻¹. That relaxation, and any run in PBEsol with phonons or Berry phases, count in this record's times, but not in its values.", "A separate calculation in HSE06, on the structure that is given, and free to go on to a finer k-mesh, gave a mean electronic permittivity of 5.76.", "The remaining notes are on the crystal's structure and ground state.", "Without a U, the gap in r²SCAN of a compound with moments on an open d shell can be several times too narrow."]}, "run_times": {"this_property": ["r²SCAN finite-difference Γ-point phonons with their ground state (28 atoms, 72 k-points, spin-polarised): 9.9 min on 16 vCPUs (AMD EPYC).", "r²SCAN single point with Berry-phase polarisation, 16 runs (28 atoms, 100 k-points, spin-polarised): 25 s to 3.2 min each on 16 vCPUs, summing to 33 min.", "HSE06 single point (28 atoms, 18 k-points, spin-polarised): 2.7 min on 16 vCPUs (Intel Xeon).", "HSE06 DFPT permittivity and Born charges with their ground state (28 atoms, 18 k-points, spin-polarised): 67 min on 32 vCPUs (Intel Xeon).", "PBEsol+U single point (28 atoms, 3×3×3 k-mesh, spin-polarised): 33 s on 4 vCPUs (Intel Xeon).", "PBEsol+U single point, 3 runs (28 atoms, spin-polarised): from 16 s (64 k-points) to 36 s (72 k-points) on 16 vCPUs (Intel Xeon), summing to 82 s.", "PBEsol+U single point with band energies, 4 runs (28 atoms, 72 k-points, spin-polarised): from 22 s (bands at 4 k-points) to 38 s (bands at 72 k-points) on 16 vCPUs, summing to 2.0 min.", "PBEsol+U DFPT permittivity and Born charges with their ground state (28 atoms, 72 k-points, 384-point k-mesh for the field's response in a reduced basis, spin-polarised): 22 min on 32 vCPUs (Intel Xeon).", "PBEsol+U relaxation (28 atoms, 36 k-points, spin-polarised, 6 steps): 35 s on 16 vCPUs (Intel Xeon).", "PBEsol+U DFPT Γ-point phonons, permittivity and Born charges with their ground state (28 atoms, 72 k-points, 384-point k-mesh for the field's response in a reduced basis, spin-polarised): 1.8 h on 32 vCPUs (Intel Xeon).", "Together these used 117 vCPU-hours."]}}